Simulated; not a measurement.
{"formula": "Sr3Pd6In2", "space_group": "Im-3m", "property": "relaxed structure and formation energy", "method": {"name": "r²SCAN", "program": "dft", "known_error": "On alloys and other crystals with few anions or none in our tests, it missed measured formation enthalpies by 0.05 eV per atom and volumes by 1.5% on average. Its competing phases and elements may have used any of our builds. Put on one zero, their energies agreed within 0.13 meV per atom in nine of ten, but about one magnetic run in fifty ended in another state."}, "notes": ["A learned potential took the relaxation's first steps, and DFT finished it. No distortion of lower symmetry was looked for, except any that an order of spins or orbitals brings, so the crystal may be unstable against one.", "The hull is built from a list of measured and predicted phases of these elements, in the same method. Most of those were relaxed by a learned potential and then loosely by DFT, which in a few left the potential's cell as it was.", "In our tests the cohesive energies of 22 transition metals missed by 0.4 eV per atom on average, and a compound carries its elements' errors in proportion.", "The states at the Fermi level are averaged over about 0.1 eV.", "The formation energy is relative to fcc Sr (ferromagnetic in r²SCAN, unlike the real metal; the moments lower that metal by about 8 meV per Sr atom), fcc Pd (ferromagnetic in r²SCAN, unlike the real metal; the moments lower that metal by about 10 meV per Pd atom) and tetragonal In.", "Our list of phases has no other structure of this formula, so none was compared."], "values": {"formation_energy_eV_per_atom": -0.666, "energy_above_hull_meV_per_atom": 29, "cohesive_energy_eV_per_atom": 3.83, "band_gap_eV": 0.0, "states_at_fermi_level_per_eV_per_atom": 0.42, "unenhanced_sommerfeld_coefficient_mJ_per_K2_per_mol_of_atoms": 0.99, "density_g_per_cm3": 7.58, "volume_Å3_per_atom": 22.51, "magnetic_order": "none", "dimensions_of_bonding": 3, "is_polar": false, "nearest_neighbours_Å": {"Pd–In": 2.72, "Sr–Pd": 3.1}, "neighbours": {"Sr": "8 Pd (4 at 3.10 and 4 at 3.28 Å) and 4 In at 3.57 Å", "Pd": "2 In at 2.72 Å, 6 Pd (4 at 2.88 and 2 at 3.43 Å) and 4 Sr (2 at 3.10 and 2 at 3.28 Å)", "In": "6 Pd at 2.72 Å and 6 Sr at 3.57 Å [icosahedron]"}, "shortest_distances_of_other_pairs_Å": {"Sr–Sr": 3.88}, "lowest_mixture_of_other_formulas": [{"formula": "SrPd3In2", "space_group": "P6mm", "share_of_atoms": 0.436, "formation_energy_eV_per_atom": -0.719, "structure_is_from": "our own calculations"}, {"formula": "SrPd2", "space_group": "Fd-3m", "share_of_atoms": 0.382, "formation_energy_eV_per_atom": -0.661, "structure_is_from": "the Materials Project"}, {"formula": "Sr2Pd2In", "space_group": "C2/c", "share_of_atoms": 0.182, "formation_energy_eV_per_atom": -0.71, "structure_is_from": "the Materials Project"}], "energy_above_that_mixture_meV_per_atom": 29}, "structure": {"cell": {"a": 9.968}, "sites": [["Sr", "12e", 0.3052, 0, 0], ["Pd", "24h", 0, 0.3281, 0.3281], ["In", "8c", 0.25, 0.25, 0.25]], "relaxed_in": "r²SCAN", "before_relaxation": {"source": "a calculated one from the Alexandria database", "space_group": "Im-3m", "cell": {"a": 10.042}, "sites": [["Sr", "12e", 0.3034, 0, 0], ["Pd", "24h", 0, 0.3295, 0.3295], ["In", "8c", 0.25, 0.25, 0.25]]}}, "notes_on_the_results": {"notes": ["The relaxed crystal is itself among the listed phases, one from Alexandria.", "No lower state came from starting with parallel or opposed spins."]}, "run_times": {"relaxation_and_ground_state": ["The learned potential PET-MAD, first guess at the structure, which DFT may not use (22 atoms): 13 s on 4 vCPUs (AMD EPYC).", "r²SCAN single point, 6 runs (22 atoms): from 17 s (4×4×4 k-mesh, light settings) to 36 s (3×3×3 k-mesh, spin-polarised) on 4 vCPUs (Intel Xeon), summing to 2.8 min.", "r²SCAN single point, 6 runs (spin-polarised, light settings): from 9 s (22 atoms, 4×4×4 k-mesh) to 51 s (44 atoms, 32 k-points) on 16 vCPUs, summing to 2.9 min.", "r²SCAN relaxation (22 atoms, 5×5×5 k-mesh, 5 steps): 9 s on 16 vCPUs (AMD EPYC).", "r²SCAN single point with band energies (22 atoms, 5×5×5 k-mesh, bands at 29 k-points): 12 s on 16 vCPUs (AMD EPYC).", "Together these used 64 vCPU-minutes."]}}